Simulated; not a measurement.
{"formula": "Ba8PtO2", "space_group": "C2/m", "property": "Bader charges", "method": {"name": "r²SCAN+rVV10, with Bader's analysis of the density", "program": "our DFT code", "known_error": "In our tests on over 100 crystals, our DFT code's and VASP's mean charges of an element differed by 0.01 e in the median, and by about 0.3 e at most, in perchlorates, where our DFT code's match a calculation with all the electrons."}, "notes": ["Sites are numbered by element in the order of the structure's list, and are given only where an element's atoms differ by 0.05 e or more.", "A Bader charge is not an oxidation state: in a salt it's usually smaller, and in an alloy it also counts how the atoms share the space.", "Our own script averages the atoms' charges, and gives any maximum of the density on a bond between two like atoms of a non-metal or metalloid to those atoms.", "Electrons between the atoms, as in an electride, count as an atom's unless the density has a maximum there.", "The values leave out spin–orbit coupling.", "The remaining notes are on the crystal's structure and ground state.", "r²SCAN+rVV10 can give a metal moments that are too large, or that the real one lacks, and can choose the wrong order."], "caution": "The crystal's structure or ground state is in some doubt; see the notes after the results.", "structure": {"cell": {"a": 14.359, "b": 10.219, "c": 7.355, "beta": 92.36}, "sites": [["Ba", "4i", 0.1669, 0, 0.3041], ["Ba", "4i", 0.3596, 0, 0.7319], ["Ba", "8j", 0.1097, 0.1954, 0.7697], ["Pt", "2a", 0, 0, 0], ["O", "4i", 0.1948, 0, 0.6487]], "relaxed_in": "r²SCAN+rVV10", "starting_structure": "a calculated one from the Alexandria database"}, "values": {"mean_charges_e": {"Ba": 0.61, "Pt": -1.9, "O": -1.49}, "charges_of_unlike_sites_e": {"Ba1": 0.61, "Ba2": 0.37, "Ba3": 0.73}, "mean_basin_volumes_Å3": {"Ba": 56.6, "Pt": 47.7, "O": 19.3}}, "ground_state": {"method": "r²SCAN+rVV10", "program": "our DFT code", "energy_above_hull_meV_per_atom": 27, "magnetic_order": "ferromagnetic", "kind_of_order_is_decided_in_this_method": false}, "notes_on_the_results": {"notes": ["The remaining notes are on the crystal's structure and ground state.", "The magnetic order is undecided, since no order with opposed spins was tried."]}, "run_times": {"this_property": ["Our DFT code, r²SCAN+rVV10 single point with Bader charges (11 atoms, 192 k-points, spin-polarised): 11 min on 16 vCPUs (AMD EPYC)."]}}